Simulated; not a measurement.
{"formula": "HgCd4Se5", "space_group": "P3m1", "property": "electric field gradients and quadrupole couplings", "method": {"name": "r²SCAN+rVV10", "program": "dft", "known_error": "These runs use's own PAW data, which differ from the ground state's."}, "notes": ["The gradients are for atoms at rest. Vzz is the tensor's principal value of largest size. A coupling is the size of eQVzz/h, for the isotope's tabulated quadrupole moment Q (Stone, IAEA, INDC(NDS)-0833, 2021). A site's number counts its element's sites in the structure's order.", "Spin–orbit coupling is left out, which can move the gradients at and beside Hg. In our tests it moved some heavy elements' by next to nothing, and Bi's in Bi₂Se₃ by over half."], "caution": "The crystal's structure or ground state is in some doubt; see the notes after the results.", "structure": {"cell": {"a": 4.322, "c": 35.27}, "sites": [["Hg", "1a", 0, 0, 0], ["Hg", "1a", 0, 0, 0.2008], ["Cd", "1a", 0, 0, 0.4006], ["Cd", "1a", 0, 0, 0.6], ["Cd", "1a", 0, 0, 0.7995], ["Cd", "1b", "1/3", "2/3", 0.0998], ["Cd", "1b", "1/3", "2/3", 0.3008], ["Cd", "1b", "1/3", "2/3", 0.5003], ["Cd", "1b", "1/3", "2/3", 0.6997], ["Cd", "1b", "1/3", "2/3", 0.8991], ["Se", "1a", 0, 0, 0.0755], ["Se", "1a", 0, 0, 0.2763], ["Se", "1a", 0, 0, 0.4756], ["Se", "1a", 0, 0, 0.6751], ["Se", "1a", 0, 0, 0.8745], ["Se", "1b", "1/3", "2/3", 0.175], ["Se", "1b", "1/3", "2/3", 0.3759], ["Se", "1b", "1/3", "2/3", 0.5753], ["Se", "1b", "1/3", "2/3", 0.7748], ["Se", "1b", "1/3", "2/3", 0.9742]], "relaxed_in": "r²SCAN+rVV10", "starting_structure": "a calculated one from the Materials Project"}, "values": {"sites": {"Hg1": {"Vzz_1e21_V_per_m2": -0.43, "asymmetry": 0.0, "Vzz_axis": "along c (towards a neighbouring Se)", "isotope": "201Hg", "quadrupole_coupling_size_MHz": 3.99, "highest_NQR_line_MHz": 1.99}, "Hg2": {"Vzz_1e21_V_per_m2": -0.41, "asymmetry": 0.0, "Vzz_axis": "along c (towards a neighbouring Se)", "isotope": "201Hg", "quadrupole_coupling_size_MHz": 3.87, "highest_NQR_line_MHz": 1.94}, "Cd1": {"Vzz_1e21_V_per_m2": 0.21, "asymmetry": 0.0}, "Cd2": {"Vzz_1e21_V_per_m2": 0.23, "asymmetry": 0.0}, "Cd3": {"Vzz_1e21_V_per_m2": 0.21, "asymmetry": 0.0}, "Cd4": {"Vzz_1e21_V_per_m2": 0.77, "asymmetry": 0.0}, "Cd5": {"Vzz_1e21_V_per_m2": 0.47, "asymmetry": 0.0}, "Cd6": {"Vzz_1e21_V_per_m2": 0.23, "asymmetry": 0.0}, "Cd7": {"Vzz_1e21_V_per_m2": 0.23, "asymmetry": 0.0}, "Cd8": {"Vzz_1e21_V_per_m2": 0.54, "asymmetry": 0.0}, "Se1": {"Vzz_1e21_V_per_m2": 5.58, "asymmetry": 0.0}, "Se2": {"Vzz_1e21_V_per_m2": 5.62, "asymmetry": 0.0}, "Se3": {"Vzz_1e21_V_per_m2": 0.039, "asymmetry": 0.0}, "Se4": {"Vzz_1e21_V_per_m2": 0.027, "asymmetry": 0.0}, "Se5": {"Vzz_1e21_V_per_m2": -0.036, "asymmetry": 0.0}, "Se6": {"Vzz_1e21_V_per_m2": -4.76, "asymmetry": 0.0}, "Se7": {"Vzz_1e21_V_per_m2": 0.094, "asymmetry": 0.0}, "Se8": {"Vzz_1e21_V_per_m2": 0.027, "asymmetry": 0.0}, "Se9": {"Vzz_1e21_V_per_m2": 0.041, "asymmetry": 0.0}, "Se10": {"Vzz_1e21_V_per_m2": -4.86, "asymmetry": 0.0}}}, "ground_state": {"method": "r²SCAN+rVV10", "program": "dft", "energy_above_hull_meV_per_atom": 7, "magnetic_order": "none"}, "notes_on_the_results": {"notes": ["We haven't compared a gradient at Hg1 and Hg2 with measurement, so the known error doesn't cover it.", "The remaining notes are on the crystal's structure and ground state.", "The ground state's band edges weren't searched for again with spin–orbit coupling, so its gap with that may be too wide.", "In r²SCAN+rVV10, a gap as narrow as this crystal's is often half the real one, or less."]}, "run_times": {"this_property": ["r²SCAN+rVV10 single point with electric field gradients (20 atoms, 144 k-points): 50 s on 4 vCPUs (Intel Xeon)."]}}